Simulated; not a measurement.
{"formula": "ErNiB4", "space_group": "Pbam", "property": "surface energy and work function", "of": {"face": "(2 1 1)", "termination": "ErNiB4, with ErNiB4 at 0.77 Å beneath it as cut"}, "method": {"name": "r²SCAN on a slab", "program": "our DFT code", "known_error": "In our r²SCAN tests, work functions were 0.2 eV too low on average and up to 0.7 (37 faces of 16 crystals), and five elements' mean surface energies within 21% of measurement; compounds' are untested."}, "notes": ["The slab has no spin, so any moment that Ni would take up at the face is left out.", "The surface stress is rough: in our test on one face of a metal, it went from 0.8 to 1.9 N/m with the mesh and the thickness.", "The cut breaks 27.0 Er–B (2.56 to 2.70 Å), 19.3 Ni–B (2.20 to 2.29 Å), 9.6 Er–Ni (2.98 to 3.06 Å), 7.7 B–B (1.71 to 1.80 Å), 3.9 Er–Er (3.38 Å) and 1.0 Ni–Ni (2.55 Å) bonds per nm², for the two new faces together.", "The slab is bare and stoichiometric. A learned potential (PET-OMat) chose its cut and starting positions, from which r²SCAN relaxed it. A reconstruction may have been missed, and no other thickness was tried.", "The remaining notes are on the crystal's structure and ground state.", "A real form can lie above another if it is made at high pressure or temperature. DFT can also misrank two forms, as r²SCAN puts rutile above anatase, and hcp Co above bcc.", "Er is calculated as trivalent, with its 4f electrons held in the core, so their moment and levels are left out. Its PAW file is pslibrary's, regenerated with an added f projector that was set by agreement with VASP."], "values": {"surface_energy_J_per_m2": 1.98, "work_function_eV": 4.04, "tensile_surface_stress_averaged_over_directions_N_per_m": 2.6, "outer_atoms_move_out_from_slab_middle_A": {"Er": 0.02, "B": {"least": -0.2, "greatest": -0.04}, "Ni": -0.2}}, "structure": {"cell": {"a": 5.867, "b": 11.381, "c": 3.377}, "sites": [["Er", "4g", 0.1271, 0.1502, 0], ["Ni", "4g", 0.1335, 0.4117, 0], ["B", "4h", 0.0217, 0.6911, 0.5], ["B", "4h", 0.1133, 0.5471, 0.5], ["B", "4h", 0.1377, 0.9668, 0.5], ["B", "4h", 0.2153, 0.815, 0.5]], "relaxed_in": "r²SCAN", "starting_structure": "a calculated one from the Materials Project", "slab": {"atoms": 120, "thickness_A": 10.9, "surface_cell": {"a": 8.95, "b": 11.87, "gamma": 77.6}}}, "ground_state": {"method": "r²SCAN", "program": "our DFT code", "energy_above_hull_meV_per_atom": 36, "magnetic_order_without_4f_moments": "none"}, "notes_on_the_results": {"notes": ["The remaining notes are on the crystal's structure and ground state.", "The crystal lies 36 meV per atom above another structure of this formula, a measured one (COD 1511732) in space group I4/mmm."]}, "run_times": {"this_property": ["The learned potential PET-OMat, first guess at the structure, which DFT may not use (24 atoms): 10 s on 4 vCPUs (AMD EPYC).", "The learned potential PET-OMat, screening and relaxations of candidate slabs, 4 runs: from 58 s (at most 112 atoms, 1 face) to 5.2 min (at most 112 atoms, 12 faces) on 16 vCPUs (AMD EPYC), summing to 9.0 min.", "Our DFT code, r²SCAN relaxation in a fixed cell, 3 runs (cell with vacuum): from 2.6 min (24 atoms, 77 k-points, 7 steps) to 69 min (120 atoms, 20 k-points, 7 steps) on 16 vCPUs, summing to 80 min.", "Our DFT code, r²SCAN single point, 6 runs: from 47 s (24 atoms, 960 k-points) to 16 min (120 atoms, 35 k-points, cell with vacuum) on 16 vCPUs, summing to 23 min.", "Together these used 30 vCPU-hours.", "These runs were for 3 cuts of its faces together."]}}